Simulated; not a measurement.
{"formula": "K4BaV6O18", "space_group": "R3c", "property": "spin–orbit splittings at the band edges", "method": {"name": "r²SCAN with spin–orbit coupling", "program": "dft", "known_error": "In our tests on 11 semiconductors with no atom heavier than tellurium, r²SCAN's split-off energies were typically 5% under the measured ones (in Carrier and Wei, arXiv:cond-mat/0403409), while its gaps are usually too narrow, and its spin splittings have had only one test against measurement (Sakano et al., arXiv:1205.3005)."}, "notes": ["The bands, and so the gap, were made self-consistent with spin–orbit coupling, with no atom moved.", "The remaining notes are on the crystal's structure and ground state.", "In a chromate or an alkali metal's vanadate, the gap in r²SCAN can be too wide, as four were by 15 to 23% in our tests."], "values": {"r²SCAN_gap_without_the_coupling_eV": 3.43, "r²SCAN_gap_with_the_coupling_eV": 3.42, "valence_top_at": "Γ", "conduction_bottom_at": "Γ", "valence_spin_splitting_meV": 0, "valence_spin_splitting_coefficient_α_eV_Å": "under 0.05", "conduction_spin_splitting_meV": 1}, "structure": {"cell": {"a": 13.559, "c": 18.81}, "sites": [["K", "6a", 0, 0, 0], ["K", "18b", -0.0037, 0.4191, 0.0009], ["Ba", "6a", 0, 0, 0.2604], ["V", "18b", 0.0613, 0.2398, 0.1454], ["V", "18b", 0.1389, 0.4109, 0.5196], ["O", "18b", -0.004, 0.343, 0.4881], ["O", "18b", 0.0167, 0.4896, 0.2519], ["O", "18b", 0.0272, 0.1545, 0.8833], ["O", "18b", 0.1061, 0.5494, 0.3869], ["O", "18b", 0.1445, 0.0324, 0.1181], ["O", "18b", 0.1999, 0.4254, 0.9541]], "relaxed_in": "r²SCAN", "starting_structure": "a calculated one from the Materials Project"}, "ground_state": {"method": "r²SCAN", "program": "dft", "energy_above_hull_meV_per_atom": 4, "magnetic_order": "none"}, "notes_on_the_results": {"notes": ["Without the coupling, neither edge is a threefold level that lies clear of the other bands, so no split-off energy is given.", "Spins at the valence edge: the band's two branches lie within 1 meV of each other. Near Γ they have no splitting that is linear in k, or one with a coefficient under 0.05 eV Å. The fit gives about 0.005, which is too small to be resolved here.", "Spins at the conduction edge: the band's two branches lie within 1 meV of each other. At Γ the level is fourfold, or nearly, so no one linear coefficient describes it."]}, "run_times": {"this_property": ["r²SCAN+SOC single point with band energies (58 atoms, 3×3×3 k-mesh, with a search for the band edges over many further k-points): 3.7 min on 16 vCPUs (AMD EPYC)."]}}